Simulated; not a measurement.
{"material": "amorphous Al₇₈Hf₁₆Ta₆ oxide", "nominal_atomic_percent": {"Al": 29.55, "Hf": 6.06, "O": 62.12, "Ta": 2.27}, "how_its_cells_were_made": "The learned potential PET-MAD-S 1.6 cooled 6 melts of about 101 atoms (starting temperature 2900 to 3600 K) at 64 to 78 K/ps, with its pressure corrected to DFT's, to 45% of their starting temperature, and then to 300 K in a few ps. VASP, in r²SCAN+rVV10 without spin, then relaxed each glass's atoms and volume at 0 K. Springs kept the hot anions from pairing. So fast a quench leaves more disorder than a real glass has, and the composition may really crystallise or unmix.", "cell": "Number 1 of 6. One cell's values scatter about the glass's.", "atoms_in_the_cell": {"Al": 30, "Hf": 6, "O": 62, "Ta": 2}, "structure": {"method": "A learned potential's quench, last relaxed in r²SCAN+rVV10 by our DFT code.", "cubic_cell_side_angstrom": 10.211, "positions_angstrom": {"Al": [[1.98, 5.32, 4.97], [10.16, 3.24, 5.93], [3.03, 2.83, 5.63], [9.34, 8.49, 6.04], [4.43, 9.47, 1.38], [1.96, 8.24, 0.8], [1.39, 8.4, 3.81], [0.72, 2.97, 2.99], [9.06, 6.68, 0.18], [0.08, 0.23, 2.0], [3.83, 6.58, 2.68], [5.88, 2.36, 5.55], [1.98, 10.19, 7.06], [0.5, 4.18, 0.08], [3.06, 0.7, 4.12], [2.34, 0.8, 9.72], [4.72, 5.14, 6.45], [5.7, 1.5, 2.82], [3.86, 5.67, 9.91], [7.47, 8.76, 1.87], [4.28, 9.42, 8.44], [0.13, 0.7, 5.2], [6.22, 7.68, 9.71], [7.16, 10.07, 4.66], [2.5, 3.92, 8.18], [10.09, 1.88, 8.57], [6.05, 7.98, 6.5], [6.64, 4.82, 9.23], [3.19, 7.7, 5.66], [7.16, 0.43, 7.69]], "Hf": [[9.71, 6.28, 3.0], [3.42, 3.24, 1.57], [4.92, 2.16, 8.77], [9.34, 9.37, 9.31], [8.03, 2.31, 0.78], [1.64, 6.85, 8.18]], "O": [[2.66, 6.75, 4.0], [5.47, 8.07, 8.19], [2.98, 8.61, 7.34], [8.29, 7.17, 1.76], [2.91, 9.14, 4.64], [6.35, 5.27, 7.5], [2.75, 7.03, 9.88], [8.82, 9.96, 5.03], [9.45, 3.15, 9.67], [10.09, 7.58, 4.53], [5.49, 6.14, 3.05], [9.72, 1.9, 1.97], [4.28, 0.42, 2.72], [6.46, 3.17, 9.66], [1.57, 3.83, 6.35], [7.51, 3.9, 1.89], [7.64, 7.33, 6.11], [3.47, 9.43, 10.04], [0.75, 4.73, 3.77], [6.76, 1.54, 4.25], [7.95, 7.87, 9.55], [8.9, 9.66, 1.19], [8.46, 9.41, 7.51], [3.76, 1.65, 0.34], [5.74, 0.28, 8.82], [8.3, 5.48, 9.14], [3.73, 3.89, 9.69], [3.46, 8.13, 1.95], [3.55, 4.53, 5.12], [0.66, 9.41, 6.2], [9.99, 5.46, 1.06], [3.53, 5.31, 1.5], [0.86, 10.16, 3.57], [2.42, 2.33, 3.35], [5.95, 8.69, 0.88], [9.81, 1.82, 6.85], [4.79, 6.94, 5.85], [1.43, 3.48, 1.38], [5.63, 6.04, 10.02], [1.87, 6.6, 6.2], [4.32, 1.73, 5.04], [6.47, 2.0, 7.15], [0.86, 0.17, 8.6], [0.36, 7.74, 9.78], [0.91, 7.76, 2.21], [1.17, 5.01, 8.86], [9.04, 4.49, 6.34], [9.81, 7.07, 7.37], [3.99, 3.2, 7.22], [3.34, 0.74, 8.06], [6.24, 9.7, 6.16], [5.14, 3.19, 2.68], [8.45, 1.01, 9.17], [1.37, 10.11, 0.85], [10.1, 2.35, 4.45], [3.49, 5.58, 7.92], [1.6, 2.47, 8.97], [6.67, 1.08, 1.46], [6.75, 9.06, 3.38], [2.01, 1.22, 5.7], [8.12, 5.47, 3.94], [6.03, 4.1, 5.19]], "Ta": [[8.32, 5.89, 7.2], [6.54, 4.67, 3.37]]}}, "density": {"method": "The volume that VASP's r²SCAN+rVV10 gave after the learned potential's quench.", "known_error": "It was 4% from the measured density (root mean square) in 45 oxide glasses and dense films.", "g_per_cm3": 5.04}, "thermal_conductivity": {"method": "Calculated by the harmonic theory of Allen and Feldman, in r²SCAN+rVV10 without spin, by our plane-wave PAW DFT code. That relaxed the cell's atoms again at its volume, to 0.003 eV/Å, and found its force constants by perturbation theory, at 500 eV and Γ. They were interpolated to 4×4×4 wavevectors, with the long-ranged forces of the Born charges. A mode's diffusivity sums its couplings to the others by the heat flux, and we gave that sum's delta function a Gaussian's standard deviation of 1.4 meV, which is four spacings of the lower half of the modes. The modes have Bose–Einstein statistics, and the structure is frozen at every temperature. Anharmonicity, the long free paths of sound waves, any electrons' heat and a film's interfaces are left out.", "known_error": "It usually reads low, and it failed its check on films. For about 55 bulk oxide glasses at room temperature, it gave a median 0.8 of the measured value, and 0.65 to 1.1 for eight in ten. About a quarter of those were measured as diffusivities, which we multiplied by our own heat capacities. For 19 oxide and nitride films the median was 0.8 too, but that range was 0.5 to 1.6, and it predicted the changes between one laboratory's films no better than assuming none. In–Zn and In–Ga–Zn oxides read 0.45 to 0.75, and no oxide of Hf or Zr could be checked. Other temperatures are nearly unchecked, and the cold values can be much lower still, as Si₃N₄'s was at 100 K.", "at_300_k_w_per_m_k": 1.15, "along_x_y_and_z_at_300_k_w_per_m_k": [1.11, 1.15, 1.18], "by_temperature_w_per_m_k": {"100 K": 0.415, "150 K": 0.67, "200 K": 0.876, "250 K": 1.03, "300 K": 1.15, "400 K": 1.3, "500 K": 1.38, "600 K": 1.44}}, "dielectric_response": {"method": "Perturbation theory in r²SCAN+rVV10 by our DFT code, on a shifted 2×2×2 mesh, with the ions' part from the harmonic modes at Γ. One soft mode can dominate that part in a cell.", "known_error": "These weren't themselves checked against measurements. In 356 oxide cells both constants were a median 2% above those of a method in VASP, whose static constant erred by about 25% against measured oxides. That one was 1.6 to 1.8 times too high for five of nine films with much La or Zr, and only 0.4 to 0.6 of the four highest measured constants, those of Nb₂O₅, SrTa₂O₆, LaLuO₃ and a bismuth borate.", "electronic_dielectric_constant": 3.29, "static_dielectric_constant": 11.7, "mean_born_charges_e": {"Al": 2.91, "Hf": 4.73, "O": -2.03, "Ta": 5.02}}, "run_times": ["r²SCAN+rVV10 relaxation, perturbation theory with a field and Allen–Feldman sums in our DFT code (100 atoms): 444 s on 16 vCPUs (AMD EPYC)."]}